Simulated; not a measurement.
{"material": "amorphous P₀.₈Y₀.₂O₂.₃ on GaN", "family": "amorphous insulators on GaN and silicon carbide", "design": {"channel": "GaN", "host": "P", "guest": "Y", "share": 0.2, "nitrogen": 0}, "what": "one periodic stack of amorphous P₀.₈Y₀.₂O₂.₃ and GaN(0001), with two interfaces", "formula": "Ga120Y7H18N120O87P27", "method": "Quenched from the melt with the learned potential PET-MAD, and partly relaxed in r²SCAN with the channel's inner planes held. The barriers use this stack's line-up, HSE06 edges for the channel, and dielectric-dependent PBE0 edges for the vibrating glass. The channel is two mirrored halves, whose backs are capped with hydrogen and face each other across a gap.", "check_against_measurements": {"summary": "Barriers for holes were compared with 18 photoemission values from three groups, mostly of simple oxides on GaN. A change of insulator within one group's values was 0.63 eV off, against 1.03 eV for predicting no change, but among the metal oxides alone it was hardly better than predicting no change. Barriers for electrons failed the same check (1.6 eV off, no better than no change), and oxynitrides, the interface's own dipole and the other properties are unchecked.", "properties": {"barrier for holes": {"bar": "missed, with an error in a change of 0.63 eV, where 0.5 was allowed and predicting no change gives 1.03", "least_change_taken_as_resolved": "0.65 eV"}}, "failed": {"barrier for electrons": "an error in a change of 1.63 eV, against a bar of 0.50 and 1.60 for predicting no change"}}, "known_limit": "Against 12 measured cases on GaN and SiC, ten of this method's conduction edges were within about 0.8 eV, as often high as low. MgO's was about 3 eV too low, and that of an oxide of Al and Ti 1.5 eV too high. So a change in the barrier for electrons between insulators was no better than predicting none.", "caveats": ["By our own rule, a cell is partly crystallised if its cations' strongest Bragg peak is over half a perfect crystal's. Glassy ones have 0.15 to 0.4 of it, and some lie between.", "The hybrid's gaps of these glasses can miss those of real films by about 2 eV either way. Silica's is 9.9 eV against a measured 8.9 (Afanas'ev and Stesmans, 2000), and MgO's barriers on GaN are 2.3 eV for holes and 0.1 for electrons, against a measured 1.2 and 2.8 (Supardan and colleagues, 2019)."], "quench_ps": 13.8, "partly_crystallised": false, "strongest_bragg_peak_of_the_cations": 0.226, "barriers_ev": {"electrons": 3.431, "holes": 2.689}, "r2scan_gap_at_one_k_point_ev": 1.997, "largest_force_left_ev_angstrom": 0.47, "structure_from_learned_potential": {"lattice_angstrom": [[9.567, 5.524, 0.0], [-9.567, 5.524, 0.0], [0.0, 0.0, 47.775]], "sites_fractional": [["Ga", 0.002, 0.4999, 0.5807], ["Ga", 0.1805, 0.8412, 0.5868], ["Ga", 0.0031, 0.9994, 0.5853], ["Ga", 0.1705, 0.3336, 0.5878], ["Ga", 0.3292, 0.6629, 0.5921], ["Ga", 0.3331, 0.1687, 0.5853], ["Ga", 0.4953, 0.4959, 0.5886], ["Ga", 0.6678, 0.8315, 0.5884], ["Ga", 0.4774, 0.9886, 0.5921], ["Ga", 0.6636, 0.3272, 0.5866], ["Ga", 0.8358, 0.6666, 0.5845], ["Ga", 0.8277, 0.163, 0.5869], ["N", 0.1673, 0.6658, 0.5735], ["N", 0.3365, 0.0105, 0.571], ["N", 0.1643, 0.1666, 0.5727], ["N", 0.333, 0.5012, 0.5743], ["N", 0.4989, 0.8313, 0.5771], ["N", 0.5038, 0.3363, 0.5736], ["N", 0.6636, 0.6628, 0.5743], ["N", 0.8332, 0.9994, 0.5742], ["N", 0.6599, 0.1592, 0.5741], ["N", 0.8321, 0.4964, 0.574], ["N", 0.0072, 0.8326, 0.5731], ["N", 0.9999, 0.3304, 0.575], ["Ga", 0.1693, 0.6685, 0.5326], ["Ga", 0.3351, 0.0019, 0.5319], ["Ga", 0.1668, 0.1667, 0.5325], ["Ga", 0.3337, 0.5012, 0.5338], ["Ga", 0.4995, 0.8338, 0.535], ["Ga", 0.5003, 0.334, 0.5329], ["Ga", 0.6645, 0.6658, 0.5332], ["Ga", 0.8326, 0.9994, 0.533], ["Ga", 0.664, 0.1642, 0.5337], ["Ga", 0.8316, 0.499, 0.5321], ["Ga", 0.0025, 0.8339, 0.5326], ["Ga", 0.0004, 0.3311, 0.5326], ["N", 0.0, 0.5, 0.5195], ["N", 0.1667, 0.8333, 0.5195], ["N", 0.0, 0.0, 0.5195], ["N", 0.1667, 0.3333, 0.5195], ["N", 0.3333, 0.6667, 0.5195], ["N", 0.3333, 0.1667, 0.5195], ["N", 0.5, 0.5, 0.5195], ["N", 0.6667, 0.8333, 0.5195], ["N", 0.5, 0.0, 0.5195], ["N", 0.6667, 0.3333, 0.5195], ["N", 0.8333, 0.6667, 0.5195], ["N", 0.8333, 0.1667, 0.5195], ["Ga", 0.0, 0.5, 0.4786], ["Ga", 0.1667, 0.8333, 0.4786], ["Ga", 0.0, 0.0, 0.4786], ["Ga", 0.1667, 0.3333, 0.4786], ["Ga", 0.3333, 0.6667, 0.4786], ["Ga", 0.3333, 0.1667, 0.4786], ["Ga", 0.5, 0.5, 0.4786], ["Ga", 0.6667, 0.8333, 0.4786], ["Ga", 0.5, 0.0, 0.4786], ["Ga", 0.6667, 0.3333, 0.4786], ["Ga", 0.8333, 0.6667, 0.4786], ["Ga", 0.8333, 0.1667, 0.4786], ["N", 0.1667, 0.6667, 0.4652], ["N", 0.3333, 1.0, 0.4652], ["N", 0.1667, 0.1667, 0.4652], ["N", 0.3333, 0.5, 0.4652], ["N", 0.5, 0.8333, 0.4652], ["N", 0.5, 0.3333, 0.4652], ["N", 0.6667, 0.6667, 0.4652], ["N", 0.8333, 1.0, 0.4652], ["N", 0.6667, 0.1667, 0.4652], ["N", 0.8333, 0.5, 0.4652], ["N", 0.0, 0.8333, 0.4652], ["N", 1.0, 0.3333, 0.4652], ["Ga", 0.1667, 0.6667, 0.4242], ["Ga", 0.3333, 1.0, 0.4242], ["Ga", 0.1667, 0.1667, 0.4242], ["Ga", 0.3333, 0.5, 0.4242], ["Ga", 0.5, 0.8333, 0.4242], ["Ga", 0.5, 0.3333, 0.4242], ["Ga", 0.6667, 0.6667, 0.4242], ["Ga", 0.8333, 1.0, 0.4242], ["Ga", 0.6667, 0.1667, 0.4242], ["Ga", 0.8333, 0.5, 0.4242], ["Ga", 0.0, 0.8333, 0.4242], ["Ga", 1.0, 0.3333, 0.4242], ["N", 0.0, 0.5, 0.4108], ["N", 0.1667, 0.8333, 0.4108], ["N", 0.0, 0.0, 0.4108], ["N", 0.1667, 0.3333, 0.4108], ["N", 0.3333, 0.6667, 0.4108], ["N", 0.3333, 0.1667, 0.4108], ["N", 0.5, 0.5, 0.4108], ["N", 0.6667, 0.8333, 0.4108], ["N", 0.5, 0.0, 0.4108], ["N", 0.6667, 0.3333, 0.4108], ["N", 0.8333, 0.6667, 0.4108], ["N", 0.8333, 0.1667, 0.4108], ["Ga", 0.0, 0.5, 0.3698], ["Ga", 0.1667, 0.8333, 0.3698], ["Ga", 0.0, 0.0, 0.3698], ["Ga", 0.1667, 0.3333, 0.3698], ["Ga", 0.3333, 0.6667, 0.3698], ["Ga", 0.3333, 0.1667, 0.3698], ["Ga", 0.5, 0.5, 0.3698], ["Ga", 0.6667, 0.8333, 0.3698], ["Ga", 0.5, 0.0, 0.3698], ["Ga", 0.6667, 0.3333, 0.3698], ["Ga", 0.8333, 0.6667, 0.3698], ["Ga", 0.8333, 0.1667, 0.3698], ["N", 0.1667, 0.6667, 0.3564], ["N", 0.3333, 1.0, 0.3564], ["N", 0.1667, 0.1667, 0.3564], ["N", 0.3333, 0.5, 0.3564], ["N", 0.5, 0.8333, 0.3564], ["N", 0.5, 0.3333, 0.3564], ["N", 0.6667, 0.6667, 0.3564], ["N", 0.8333, 1.0, 0.3564], ["N", 0.6667, 0.1667, 0.3564], ["N", 0.8333, 0.5, 0.3564], ["N", 0.0, 0.8333, 0.3564], ["N", 1.0, 0.3333, 0.3564], ["H", 0.3333, 1.0, 0.3351], ["H", 0.1667, 0.1667, 0.3351], ["H", 0.3333, 0.5, 0.3351], ["H", 0.5, 0.8333, 0.3351], ["H", 0.6667, 0.6667, 0.3351], ["H", 0.6667, 0.1667, 0.3351], ["H", 0.8333, 0.5, 0.3351], ["H", 0.0, 0.8333, 0.3351], ["H", 1.0, 0.3333, 0.3351], ["Ga", 0.0001, 0.492, 0.0006], ["Ga", 0.18, 0.8346, 0.0003], ["Ga", 0.0067, 0.9972, 0.0003], ["Ga", 0.1661, 0.3299, 0.0031], ["Ga", 0.3291, 0.661, 1.0], ["Ga", 0.3382, 0.1709, 0.002], ["Ga", 0.5035, 0.5037, 0.002], ["Ga", 0.6647, 0.8431, 0.9977], ["Ga", 0.5148, 0.0105, 0.9951], ["Ga", 0.6699, 0.3393, 0.0011], ["Ga", 0.8336, 0.6686, 0.002], ["Ga", 0.8254, 0.1537, 0.9964], ["N", 0.1633, 0.6607, 0.0135], ["N", 0.342, 0.0051, 0.013], ["N", 0.1695, 0.1648, 0.014], ["N", 0.3337, 0.4984, 0.0137], ["N", 0.4915, 0.8292, 0.0124], ["N", 0.5042, 0.3386, 0.0149], ["N", 0.6683, 0.6738, 0.0142], ["N", 0.8419, 0.9977, 0.0127], ["N", 0.6723, 0.1756, 0.0131], ["N", 0.8381, 0.5025, 0.013], ["N", 0.0082, 0.831, 0.0127], ["N", 0.9954, 0.3244, 0.0139], ["Ga", 0.1663, 0.6658, 0.0543], ["Ga", 0.336, 0.0007, 0.0537], ["Ga", 0.1668, 0.1659, 0.0548], ["Ga", 0.3339, 0.5008, 0.0547], ["Ga", 0.4992, 0.8335, 0.0532], ["Ga", 0.501, 0.3341, 0.0551], ["Ga", 0.6668, 0.6688, 0.0544], ["Ga", 0.8341, 0.9999, 0.0535], ["Ga", 0.6672, 0.1668, 0.0535], ["Ga", 0.8339, 0.4997, 0.0544], ["Ga", 0.0016, 0.8333, 0.0541], ["Ga", 0.9977, 0.331, 0.0542], ["N", 0.0, 0.5, 0.0678], ["N", 0.1667, 0.8333, 0.0678], ["N", 0.0, 0.0, 0.0678], ["N", 0.1667, 0.3333, 0.0678], ["N", 0.3333, 0.6667, 0.0678], ["N", 0.3333, 0.1667, 0.0678], ["N", 0.5, 0.5, 0.0678], ["N", 0.6667, 0.8333, 0.0678], ["N", 0.5, 0.0, 0.0678], ["N", 0.6667, 0.3333, 0.0678], ["N", 0.8333, 0.6667, 0.0678], ["N", 0.8333, 0.1667, 0.0678], ["Ga", 0.0, 0.5, 0.1087], ["Ga", 0.1667, 0.8333, 0.1087], ["Ga", 0.0, 0.0, 0.1087], ["Ga", 0.1667, 0.3333, 0.1087], ["Ga", 0.3333, 0.6667, 0.1087], ["Ga", 0.3333, 0.1667, 0.1087], ["Ga", 0.5, 0.5, 0.1087], ["Ga", 0.6667, 0.8333, 0.1087], ["Ga", 0.5, 0.0, 0.1087], ["Ga", 0.6667, 0.3333, 0.1087], ["Ga", 0.8333, 0.6667, 0.1087], ["Ga", 0.8333, 0.1667, 0.1087], ["N", 0.1667, 0.6667, 0.1221], ["N", 0.3333, 1.0, 0.1221], ["N", 0.1667, 0.1667, 0.1221], ["N", 0.3333, 0.5, 0.1221], ["N", 0.5, 0.8333, 0.1221], ["N", 0.5, 0.3333, 0.1221], ["N", 0.6667, 0.6667, 0.1221], ["N", 0.8333, 1.0, 0.1221], ["N", 0.6667, 0.1667, 0.1221], ["N", 0.8333, 0.5, 0.1221], ["N", 0.0, 0.8333, 0.1221], ["N", 1.0, 0.3333, 0.1221], ["Ga", 0.1667, 0.6667, 0.1631], ["Ga", 0.3333, 1.0, 0.1631], ["Ga", 0.1667, 0.1667, 0.1631], ["Ga", 0.3333, 0.5, 0.1631], ["Ga", 0.5, 0.8333, 0.1631], ["Ga", 0.5, 0.3333, 0.1631], ["Ga", 0.6667, 0.6667, 0.1631], ["Ga", 0.8333, 1.0, 0.1631], ["Ga", 0.6667, 0.1667, 0.1631], ["Ga", 0.8333, 0.5, 0.1631], ["Ga", 0.0, 0.8333, 0.1631], ["Ga", 1.0, 0.3333, 0.1631], ["N", 0.0, 0.5, 0.1765], ["N", 0.1667, 0.8333, 0.1765], ["N", 0.0, 0.0, 0.1765], ["N", 0.1667, 0.3333, 0.1765], ["N", 0.3333, 0.6667, 0.1765], ["N", 0.3333, 0.1667, 0.1765], ["N", 0.5, 0.5, 0.1765], ["N", 0.6667, 0.8333, 0.1765], ["N", 0.5, 0.0, 0.1765], ["N", 0.6667, 0.3333, 0.1765], ["N", 0.8333, 0.6667, 0.1765], ["N", 0.8333, 0.1667, 0.1765], ["Ga", 0.0, 0.5, 0.2175], ["Ga", 0.1667, 0.8333, 0.2175], ["Ga", 0.0, 0.0, 0.2175], ["Ga", 0.1667, 0.3333, 0.2175], ["Ga", 0.3333, 0.6667, 0.2175], ["Ga", 0.3333, 0.1667, 0.2175], ["Ga", 0.5, 0.5, 0.2175], ["Ga", 0.6667, 0.8333, 0.2175], ["Ga", 0.5, 0.0, 0.2175], ["Ga", 0.6667, 0.3333, 0.2175], ["Ga", 0.8333, 0.6667, 0.2175], ["Ga", 0.8333, 0.1667, 0.2175], ["N", 0.1667, 0.6667, 0.2308], ["N", 0.3333, 1.0, 0.2308], ["N", 0.1667, 0.1667, 0.2308], ["N", 0.3333, 0.5, 0.2308], ["N", 0.5, 0.8333, 0.2308], ["N", 0.5, 0.3333, 0.2308], ["N", 0.6667, 0.6667, 0.2308], ["N", 0.8333, 1.0, 0.2308], ["N", 0.6667, 0.1667, 0.2308], ["N", 0.8333, 0.5, 0.2308], ["N", 0.0, 0.8333, 0.2308], ["N", 1.0, 0.3333, 0.2308], ["H", 0.3333, 1.0, 0.2522], ["H", 0.1667, 0.1667, 0.2522], ["H", 0.3333, 0.5, 0.2522], ["H", 0.5, 0.8333, 0.2522], ["H", 0.6667, 0.6667, 0.2522], ["H", 0.6667, 0.1667, 0.2522], ["H", 0.8333, 0.5, 0.2522], ["H", 0.0, 0.8333, 0.2522], ["H", 1.0, 0.3333, 0.2522], ["O", 0.7187, 0.8254, 0.6265], ["O", 0.7185, 0.7473, 0.8087], ["O", 0.6577, 0.4513, 0.8715], ["O", 0.1062, 0.7986, 0.6618], ["O", 0.0448, 0.9871, 0.9626], ["O", 0.6171, 0.1604, 0.8541], ["P", 0.8526, 0.8239, 0.6336], ["O", 0.7932, 0.6398, 0.9639], ["O", 0.8899, 0.3521, 0.8179], ["O", 0.6687, 0.6073, 0.9199], ["P", 0.0833, 0.7459, 0.9049], ["O", 0.7908, 0.9108, 0.8511], ["P", 0.1477, 0.2535, 0.8477], ["O", 0.775, 0.2741, 0.8968], ["O", 0.8922, 0.5656, 0.7955], ["P", 0.248, 0.9322, 0.7646], ["P", 0.3228, 0.3101, 0.6367], ["O", 0.1277, 0.1785, 0.7361], ["P", 0.0355, 0.9808, 0.9306], ["P", 0.8593, 0.0611, 0.8382], ["P", 0.3082, 0.7711, 0.9448], ["O", 0.555, 0.053, 0.63], ["O", 0.8271, 0.0685, 0.809], ["O", 0.8361, 0.3384, 0.7656], ["O", 0.1225, 0.346, 0.8249], ["O", 0.6907, 0.5431, 0.7159], ["O", 0.9591, 0.3476, 0.7198], ["O", 0.48, 0.1583, 0.6914], ["O", 0.6121, 0.0438, 0.7114], ["P", 0.5645, 0.5091, 0.8652], ["O", 0.4932, 0.0911, 0.959], ["O", 0.4519, 0.854, 0.9328], ["O", 0.6874, 0.317, 0.6258], ["O", 0.5213, 0.5218, 0.9627], ["O", 0.4419, 0.4708, 0.8838], ["O", 0.2783, 0.9985, 0.8321], ["Y", 0.2754, 0.335, 0.9187], ["P", 0.3918, 0.08, 0.8118], ["P", 0.773, 0.7682, 0.8376], ["O", 0.8756, 0.0081, 0.7493], ["O", 0.3679, 0.2264, 0.9638], ["O", 0.8468, 0.6897, 0.6227], ["P", 0.0261, 0.084, 0.7573], ["O", 0.4962, 0.2633, 0.9198], ["O", 0.1908, 0.3105, 0.6253], ["O", 0.2554, 0.846, 0.9642], ["O", 0.9424, 0.7088, 0.701], ["O", 0.5092, 0.468, 0.8331], ["P", 0.5217, 0.869, 0.7026], ["P", 0.4957, 0.2241, 0.9503], ["O", 0.8988, 0.5345, 0.7343], ["P", 0.5637, 0.4612, 0.7436], ["O", 0.5515, 0.8672, 0.6717], ["Y", 0.6882, 0.7997, 0.7632], ["O", 0.5512, 0.5845, 0.7532], ["O", 0.0865, 0.9771, 0.6924], ["P", 0.0323, 0.341, 0.9497], ["O", 0.9052, 0.7648, 0.842], ["P", 0.8404, 0.6381, 0.726], ["O", 0.6433, 0.3458, 0.9614], ["O", 0.0713, 0.8596, 0.9231], ["P", 0.0572, 0.4414, 0.8225], ["O", 0.6547, 0.672, 0.86], ["O", 0.5869, 0.8188, 0.7237], ["P", 0.4236, 0.8628, 0.7941], ["Y", 0.7366, 0.4372, 0.9131], ["Y", 0.6986, 0.9653, 0.9318], ["O", 0.8758, 0.8184, 0.6657], ["P", 0.4069, 0.3378, 0.8159], ["O", 0.4766, 0.2414, 0.8179], ["O", 0.0246, 0.1049, 0.8428], ["O", 0.071, 0.0673, 0.7852], ["O", 0.8935, 0.9473, 0.9201], ["O", 0.7068, 0.2955, 0.7183], ["O", 0.4558, 0.4457, 0.6263], ["O", 0.1351, 0.799, 0.8761], ["O", 0.982, 0.9586, 0.6234], ["O", 0.0037, 0.4547, 0.9618], ["O", 0.6663, 0.9989, 0.9752], ["P", 0.6899, 0.1875, 0.6368], ["O", 0.0992, 0.5537, 0.8432], ["O", 0.8494, 0.1594, 0.8599], ["O", 0.3044, 0.8786, 0.6156], ["O", 0.6705, 0.7781, 0.9578], ["O", 0.3622, 0.8817, 0.7651], ["O", 0.3351, 0.0794, 0.7816], ["O", 0.1618, 0.3388, 0.964], ["O", 0.308, 0.7705, 0.8134], ["O", 0.1285, 0.8331, 0.7826], ["O", 0.8569, 0.738, 0.7482], ["O", 0.0812, 0.3637, 0.9198], ["O", 0.4408, 0.3559, 0.7269], ["O", 0.3623, 0.3634, 0.7893], ["P", 0.8568, 0.3765, 0.7321], ["P", 0.6161, 0.1693, 0.6972], ["O", 0.2328, 0.9735, 0.7361], ["O", 0.4941, 0.0231, 0.8068], ["O", 0.1672, 0.31, 0.8759], ["O", 0.3278, 0.183, 0.6236], ["O", 0.2774, 0.2496, 0.8369], ["P", 0.907, 0.4438, 0.79], ["P", 0.664, 0.6371, 0.9504], ["P", 0.0189, 0.8365, 0.6795], ["O", 0.5386, 0.8364, 0.7879], ["O", 0.9473, 0.6116, 0.9068], ["O", 0.1542, 0.1134, 0.9178], ["O", 0.6532, 0.0149, 0.8916], ["O", 0.6327, 0.4091, 0.7628], ["O", 0.2962, 0.6432, 0.9607], ["P", 0.7055, 0.1522, 0.876], ["O", 0.0746, 0.4888, 0.7903], ["O", 0.1969, 0.7186, 0.9197], ["O", 0.8997, 0.1972, 0.9565], ["O", 0.3671, 0.8214, 0.7046], ["Y", 0.2844, 0.1706, 0.7066], ["Y", 0.3256, 0.7973, 0.6556], ["Y", 0.1062, 0.7696, 0.8294], ["O", 0.8191, 0.1842, 0.6261], ["O", 0.3144, 0.2931, 0.668], ["O", 0.7102, 0.2068, 0.67], ["O", 0.3001, 0.6358, 0.6288]]}, "structure_after_r2scan": {"lattice_angstrom": [[9.567, 5.524, 0.0], [-9.567, 5.524, 0.0], [0.0, 0.0, 47.775]], "sites_fractional": [["Ga", 0.0029, 0.5019, 0.5815], ["Ga", 0.1791, 0.8411, 0.5872], ["Ga", 0.0025, 0.0003, 0.5856], ["Ga", 0.1694, 0.3344, 0.5873], ["Ga", 0.3261, 0.6604, 0.5917], ["Ga", 0.3328, 0.1696, 0.5858], ["Ga", 0.4948, 0.4969, 0.5881], ["Ga", 0.6671, 0.8326, 0.5887], ["Ga", 0.475, 0.9878, 0.5931], ["Ga", 0.6634, 0.3289, 0.5859], ["Ga", 0.835, 0.6676, 0.5846], ["Ga", 0.8271, 0.1652, 0.587], ["N", 0.1671, 0.6678, 0.5733], ["N", 0.3363, 0.0104, 0.5717], ["N", 0.164, 0.1666, 0.5728], ["N", 0.3323, 0.5013, 0.5737], ["N", 0.4974, 0.8317, 0.5778], ["N", 0.5026, 0.3367, 0.5733], ["N", 0.6633, 0.6645, 0.5743], ["N", 0.8326, 0.0007, 0.5745], ["N", 0.6599, 0.1606, 0.5739], ["N", 0.8328, 0.4985, 0.5739], ["N", 0.0064, 0.8336, 0.5733], ["N", 0.9994, 0.3317, 0.5749], ["Ga", 0.169, 0.6687, 0.5326], ["Ga", 0.3353, 0.0021, 0.5323], ["Ga", 0.1668, 0.1666, 0.5325], ["Ga", 0.3336, 0.5012, 0.5335], ["Ga", 0.4992, 0.834, 0.5352], ["Ga", 0.5, 0.3339, 0.5328], ["Ga", 0.6645, 0.6661, 0.5332], ["Ga", 0.8326, 0.9998, 0.5332], ["Ga", 0.6641, 0.1642, 0.5337], ["Ga", 0.832, 0.4994, 0.5321], ["Ga", 0.0025, 0.8341, 0.5327], ["Ga", 0.0002, 0.3315, 0.5327], ["N", 0.0, 0.5, 0.5195], ["N", 0.1667, 0.8333, 0.5195], ["N", 0.0, 0.0, 0.5195], ["N", 0.1667, 0.3333, 0.5195], ["N", 0.3333, 0.6667, 0.5195], ["N", 0.3333, 0.1667, 0.5195], ["N", 0.5, 0.5, 0.5195], ["N", 0.6667, 0.8333, 0.5195], ["N", 0.5, 0.0, 0.5195], ["N", 0.6667, 0.3333, 0.5195], ["N", 0.8333, 0.6667, 0.5195], ["N", 0.8333, 0.1667, 0.5195], ["Ga", 0.0, 0.5, 0.4786], ["Ga", 0.1667, 0.8333, 0.4786], ["Ga", 0.0, 0.0, 0.4786], ["Ga", 0.1667, 0.3333, 0.4786], ["Ga", 0.3333, 0.6667, 0.4786], ["Ga", 0.3333, 0.1667, 0.4786], ["Ga", 0.5, 0.5, 0.4786], ["Ga", 0.6667, 0.8333, 0.4786], ["Ga", 0.5, 0.0, 0.4786], ["Ga", 0.6667, 0.3333, 0.4786], ["Ga", 0.8333, 0.6667, 0.4786], ["Ga", 0.8333, 0.1667, 0.4786], ["N", 0.1667, 0.6667, 0.4652], ["N", 0.3333, 1.0, 0.4652], ["N", 0.1667, 0.1667, 0.4652], ["N", 0.3333, 0.5, 0.4652], ["N", 0.5, 0.8333, 0.4652], ["N", 0.5, 0.3333, 0.4652], ["N", 0.6667, 0.6667, 0.4652], ["N", 0.8333, 1.0, 0.4652], ["N", 0.6667, 0.1667, 0.4652], ["N", 0.8333, 0.5, 0.4652], ["N", 0.0, 0.8333, 0.4652], ["N", 1.0, 0.3333, 0.4652], ["Ga", 0.1667, 0.6667, 0.4242], ["Ga", 0.3333, 1.0, 0.4242], ["Ga", 0.1667, 0.1667, 0.4242], ["Ga", 0.3333, 0.5, 0.4242], ["Ga", 0.5, 0.8333, 0.4242], ["Ga", 0.5, 0.3333, 0.4242], ["Ga", 0.6667, 0.6667, 0.4242], ["Ga", 0.8333, 1.0, 0.4242], ["Ga", 0.6667, 0.1667, 0.4242], ["Ga", 0.8333, 0.5, 0.4242], ["Ga", 0.0, 0.8333, 0.4242], ["Ga", 1.0, 0.3333, 0.4242], ["N", 0.0, 0.5, 0.4108], ["N", 0.1667, 0.8333, 0.4108], ["N", 0.0, 0.0, 0.4108], ["N", 0.1667, 0.3333, 0.4108], ["N", 0.3333, 0.6667, 0.4108], ["N", 0.3333, 0.1667, 0.4108], ["N", 0.5, 0.5, 0.4108], ["N", 0.6667, 0.8333, 0.4108], ["N", 0.5, 0.0, 0.4108], ["N", 0.6667, 0.3333, 0.4108], ["N", 0.8333, 0.6667, 0.4108], ["N", 0.8333, 0.1667, 0.4108], ["Ga", 0.0, 0.5, 0.3698], ["Ga", 0.1667, 0.8333, 0.3698], ["Ga", 0.0, 0.0, 0.3698], ["Ga", 0.1667, 0.3333, 0.3698], ["Ga", 0.3333, 0.6667, 0.3698], ["Ga", 0.3333, 0.1667, 0.3698], ["Ga", 0.5, 0.5, 0.3698], ["Ga", 0.6667, 0.8333, 0.3698], ["Ga", 0.5, 0.0, 0.3698], ["Ga", 0.6667, 0.3333, 0.3698], ["Ga", 0.8333, 0.6667, 0.3698], ["Ga", 0.8333, 0.1667, 0.3698], ["N", 0.1667, 0.6667, 0.3564], ["N", 0.3333, 1.0, 0.3564], ["N", 0.1667, 0.1667, 0.3564], ["N", 0.3333, 0.5, 0.3564], ["N", 0.5, 0.8333, 0.3564], ["N", 0.5, 0.3333, 0.3564], ["N", 0.6667, 0.6667, 0.3564], ["N", 0.8333, 1.0, 0.3564], ["N", 0.6667, 0.1667, 0.3564], ["N", 0.8333, 0.5, 0.3564], ["N", 0.0, 0.8333, 0.3564], ["N", 1.0, 0.3333, 0.3564], ["H", 0.3333, 1.0, 0.3351], ["H", 0.1667, 0.1667, 0.3351], ["H", 0.3333, 0.5, 0.3351], ["H", 0.5, 0.8333, 0.3351], ["H", 0.6667, 0.6667, 0.3351], ["H", 0.6667, 0.1667, 0.3351], ["H", 0.8333, 0.5, 0.3351], ["H", 0.0, 0.8333, 0.3351], ["H", 1.0, 0.3333, 0.3351], ["Ga", 0.9977, 0.4914, 0.0011], ["Ga", 0.1787, 0.8336, 0.0005], ["Ga", 0.0044, 0.9962, 0.0008], ["Ga", 0.164, 0.3286, 0.0019], ["Ga", 0.3273, 0.6602, 0.0001], ["Ga", 0.3379, 0.1683, 0.0014], ["Ga", 0.5014, 0.501, 0.0023], ["Ga", 0.663, 0.8393, 0.9979], ["Ga", 0.5142, 0.0067, 0.9958], ["Ga", 0.6681, 0.3368, 0.0007], ["Ga", 0.8314, 0.6666, 0.0016], ["Ga", 0.8224, 0.1506, 0.9967], ["N", 0.1621, 0.6599, 0.0137], ["N", 0.3408, 0.003, 0.0132], ["N", 0.1695, 0.1649, 0.0134], ["N", 0.3311, 0.4965, 0.0133], ["N", 0.49, 0.8266, 0.0128], ["N", 0.5028, 0.3362, 0.0148], ["N", 0.6668, 0.6717, 0.0143], ["N", 0.8401, 0.9962, 0.0132], ["N", 0.6711, 0.1733, 0.0132], ["N", 0.8354, 0.5008, 0.0131], ["N", 0.0064, 0.8294, 0.0124], ["N", 0.9947, 0.3236, 0.0137], ["Ga", 0.1662, 0.6659, 0.0544], ["Ga", 0.3358, 0.0007, 0.0538], ["Ga", 0.1671, 0.1664, 0.0545], ["Ga", 0.3332, 0.5003, 0.0545], ["Ga", 0.4989, 0.8332, 0.0535], ["Ga", 0.5008, 0.3337, 0.055], ["Ga", 0.6667, 0.6686, 0.0545], ["Ga", 0.8337, 0.9999, 0.0538], ["Ga", 0.6672, 0.1669, 0.0536], ["Ga", 0.8334, 0.4996, 0.0543], ["Ga", 0.0012, 0.8329, 0.0541], ["Ga", 0.9979, 0.3309, 0.0541], ["N", 0.0, 0.5, 0.0678], ["N", 0.1667, 0.8333, 0.0678], ["N", 0.0, 0.0, 0.0678], ["N", 0.1667, 0.3333, 0.0678], ["N", 0.3333, 0.6667, 0.0678], ["N", 0.3333, 0.1667, 0.0678], ["N", 0.5, 0.5, 0.0678], ["N", 0.6667, 0.8333, 0.0678], ["N", 0.5, 0.0, 0.0678], ["N", 0.6667, 0.3333, 0.0678], ["N", 0.8333, 0.6667, 0.0678], ["N", 0.8333, 0.1667, 0.0678], ["Ga", 0.0, 0.5, 0.1087], ["Ga", 0.1667, 0.8333, 0.1087], ["Ga", 0.0, 0.0, 0.1087], ["Ga", 0.1667, 0.3333, 0.1087], ["Ga", 0.3333, 0.6667, 0.1087], ["Ga", 0.3333, 0.1667, 0.1087], ["Ga", 0.5, 0.5, 0.1087], ["Ga", 0.6667, 0.8333, 0.1087], ["Ga", 0.5, 0.0, 0.1087], ["Ga", 0.6667, 0.3333, 0.1087], ["Ga", 0.8333, 0.6667, 0.1087], ["Ga", 0.8333, 0.1667, 0.1087], ["N", 0.1667, 0.6667, 0.1221], ["N", 0.3333, 1.0, 0.1221], ["N", 0.1667, 0.1667, 0.1221], ["N", 0.3333, 0.5, 0.1221], ["N", 0.5, 0.8333, 0.1221], ["N", 0.5, 0.3333, 0.1221], ["N", 0.6667, 0.6667, 0.1221], ["N", 0.8333, 1.0, 0.1221], ["N", 0.6667, 0.1667, 0.1221], ["N", 0.8333, 0.5, 0.1221], ["N", 0.0, 0.8333, 0.1221], ["N", 1.0, 0.3333, 0.1221], ["Ga", 0.1667, 0.6667, 0.1631], ["Ga", 0.3333, 1.0, 0.1631], ["Ga", 0.1667, 0.1667, 0.1631], ["Ga", 0.3333, 0.5, 0.1631], ["Ga", 0.5, 0.8333, 0.1631], ["Ga", 0.5, 0.3333, 0.1631], ["Ga", 0.6667, 0.6667, 0.1631], ["Ga", 0.8333, 1.0, 0.1631], ["Ga", 0.6667, 0.1667, 0.1631], ["Ga", 0.8333, 0.5, 0.1631], ["Ga", 0.0, 0.8333, 0.1631], ["Ga", 1.0, 0.3333, 0.1631], ["N", 0.0, 0.5, 0.1765], ["N", 0.1667, 0.8333, 0.1765], ["N", 0.0, 0.0, 0.1765], ["N", 0.1667, 0.3333, 0.1765], ["N", 0.3333, 0.6667, 0.1765], ["N", 0.3333, 0.1667, 0.1765], ["N", 0.5, 0.5, 0.1765], ["N", 0.6667, 0.8333, 0.1765], ["N", 0.5, 0.0, 0.1765], ["N", 0.6667, 0.3333, 0.1765], ["N", 0.8333, 0.6667, 0.1765], ["N", 0.8333, 0.1667, 0.1765], ["Ga", 0.0, 0.5, 0.2175], ["Ga", 0.1667, 0.8333, 0.2175], ["Ga", 0.0, 0.0, 0.2175], ["Ga", 0.1667, 0.3333, 0.2175], ["Ga", 0.3333, 0.6667, 0.2175], ["Ga", 0.3333, 0.1667, 0.2175], ["Ga", 0.5, 0.5, 0.2175], ["Ga", 0.6667, 0.8333, 0.2175], ["Ga", 0.5, 0.0, 0.2175], ["Ga", 0.6667, 0.3333, 0.2175], ["Ga", 0.8333, 0.6667, 0.2175], ["Ga", 0.8333, 0.1667, 0.2175], ["N", 0.1667, 0.6667, 0.2308], ["N", 0.3333, 1.0, 0.2308], ["N", 0.1667, 0.1667, 0.2308], ["N", 0.3333, 0.5, 0.2308], ["N", 0.5, 0.8333, 0.2308], ["N", 0.5, 0.3333, 0.2308], ["N", 0.6667, 0.6667, 0.2308], ["N", 0.8333, 1.0, 0.2308], ["N", 0.6667, 0.1667, 0.2308], ["N", 0.8333, 0.5, 0.2308], ["N", 0.0, 0.8333, 0.2308], ["N", 1.0, 0.3333, 0.2308], ["H", 0.3333, 1.0, 0.2522], ["H", 0.1667, 0.1667, 0.2522], ["H", 0.3333, 0.5, 0.2522], ["H", 0.5, 0.8333, 0.2522], ["H", 0.6667, 0.6667, 0.2522], ["H", 0.6667, 0.1667, 0.2522], ["H", 0.8333, 0.5, 0.2522], ["H", 0.0, 0.8333, 0.2522], ["H", 1.0, 0.3333, 0.2522], ["O", 0.7178, 0.8291, 0.6271], ["O", 0.6817, 0.7259, 0.8098], ["O", 0.6179, 0.4387, 0.8706], ["O", 0.0705, 0.7507, 0.6642], ["O", 0.0294, 0.989, 0.9627], ["O", 0.5613, 0.1188, 0.8556], ["P", 0.8509, 0.8253, 0.6339], ["O", 0.7877, 0.6371, 0.9636], ["O", 0.8669, 0.3528, 0.8162], ["O", 0.6551, 0.5959, 0.9199], ["P", 0.0667, 0.7394, 0.9064], ["O", 0.7701, 0.9039, 0.8495], ["P", 0.1099, 0.2427, 0.8429], ["O", 0.7715, 0.2954, 0.8847], ["O", 0.8547, 0.5628, 0.7957], ["P", 0.2083, 0.9448, 0.7676], ["P", 0.3219, 0.317, 0.6363], ["O", 0.0895, 0.1832, 0.7245], ["P", 0.0178, 0.9717, 0.9309], ["P", 0.8185, 0.0386, 0.8312], ["P", 0.2984, 0.7669, 0.9445], ["O", 0.5544, 0.0599, 0.6297], ["O", 0.7694, 0.0094, 0.8022], ["O", 0.8181, 0.3478, 0.7642], ["O", 0.1059, 0.3626, 0.825], ["O", 0.6848, 0.5678, 0.7152], ["O", 0.9479, 0.36, 0.7195], ["O", 0.4713, 0.1717, 0.6905], ["O", 0.6014, 0.0535, 0.7096], ["P", 0.5292, 0.5025, 0.8658], ["O", 0.5006, 0.0813, 0.9593], ["O", 0.4376, 0.8457, 0.9303], ["O", 0.6854, 0.3241, 0.6249], ["O", 0.5164, 0.5097, 0.9634], ["O", 0.4086, 0.4657, 0.8851], ["O", 0.2603, 0.0, 0.8356], ["Y", 0.2339, 0.3218, 0.9151], ["P", 0.3684, 0.0815, 0.8144], ["P", 0.7415, 0.7537, 0.8382], ["O", 0.8505, 0.0152, 0.744], ["O", 0.3684, 0.2102, 0.963], ["O", 0.8426, 0.6906, 0.6229], ["P", 0.9853, 0.1487, 0.7473], ["O", 0.5021, 0.2405, 0.919], ["O", 0.1879, 0.3122, 0.6247], ["O", 0.2526, 0.8464, 0.9641], ["O", 0.9476, 0.7568, 0.7079], ["O", 0.4672, 0.4649, 0.8343], ["P", 0.4984, 0.8757, 0.7033], ["P", 0.4981, 0.2115, 0.9499], ["O", 0.8874, 0.5482, 0.7329], ["P", 0.5492, 0.4762, 0.7427], ["O", 0.5226, 0.8555, 0.6728], ["Y", 0.6708, 0.8165, 0.7653], ["O", 0.5381, 0.5979, 0.7535], ["O", 0.1182, 0.9831, 0.6835], ["P", 0.0192, 0.3417, 0.9499], ["O", 0.8717, 0.7477, 0.8435], ["P", 0.8286, 0.657, 0.7283], ["O", 0.6424, 0.3382, 0.961], ["O", 0.0532, 0.848, 0.9259], ["P", 0.0325, 0.4501, 0.8221], ["O", 0.6233, 0.6658, 0.8615], ["O", 0.5596, 0.828, 0.7256], ["P", 0.3842, 0.8608, 0.7928], ["Y", 0.7193, 0.4283, 0.9098], ["Y", 0.6788, 0.9509, 0.9319], ["O", 0.8744, 0.8188, 0.6662], ["P", 0.3838, 0.3382, 0.8148], ["O", 0.4552, 0.2438, 0.8201], ["O", 0.9889, 0.1036, 0.8314], ["O", 0.0165, 0.2367, 0.7723], ["O", 0.8753, 0.934, 0.9203], ["O", 0.6969, 0.3076, 0.7168], ["O", 0.4536, 0.4529, 0.6258], ["O", 0.1188, 0.8006, 0.8781], ["O", 0.9809, 0.9587, 0.6237], ["O", 0.0011, 0.4604, 0.9621], ["O", 0.6649, 0.9905, 0.9754], ["P", 0.6879, 0.1956, 0.6362], ["O", 0.0664, 0.5549, 0.8441], ["O", 0.8055, 0.1436, 0.8497], ["O", 0.2965, 0.8795, 0.6174], ["O", 0.6552, 0.765, 0.9578], ["O", 0.3155, 0.8858, 0.7654], ["O", 0.3006, 0.0862, 0.7856], ["O", 0.1499, 0.3349, 0.9623], ["O", 0.2725, 0.77, 0.813], ["O", 0.0903, 0.8497, 0.7864], ["O", 0.8335, 0.7388, 0.7531], ["O", 0.0563, 0.36, 0.9191], ["O", 0.4281, 0.3749, 0.725], ["O", 0.3568, 0.3675, 0.7869], ["P", 0.845, 0.3904, 0.7312], ["P", 0.6063, 0.1804, 0.696], ["O", 0.1919, 0.9929, 0.7398], ["O", 0.4644, 0.0214, 0.8057], ["O", 0.1162, 0.2679, 0.873], ["O", 0.3302, 0.1901, 0.624], ["O", 0.2405, 0.2416, 0.8318], ["P", 0.8818, 0.4501, 0.7894], ["P", 0.6544, 0.627, 0.9504], ["P", 0.0169, 0.8328, 0.6793], ["O", 0.492, 0.8275, 0.7847], ["O", 0.932, 0.6039, 0.9071], ["O", 0.1358, 0.1011, 0.9171], ["O", 0.6721, 0.0415, 0.8934], ["O", 0.6163, 0.4168, 0.7604], ["O", 0.2928, 0.6432, 0.9608], ["P", 0.6845, 0.1499, 0.8724], ["O", 0.053, 0.5084, 0.7909], ["O", 0.1795, 0.7092, 0.9208], ["O", 0.8867, 0.201, 0.9571], ["O", 0.3476, 0.8416, 0.7051], ["Y", 0.2735, 0.1822, 0.7055], ["Y", 0.2973, 0.7781, 0.6562], ["Y", 0.083, 0.7725, 0.8321], ["O", 0.8179, 0.1919, 0.6262], ["O", 0.313, 0.3063, 0.6676], ["O", 0.7043, 0.2185, 0.6693], ["O", 0.2789, 0.6246, 0.6277]]}, "definitions": "The barrier for holes is the channel's valence edge less the insulator's, and that for electrons is the insulator's conduction edge less the channel's. By our own rule, the glass's valence edge passes over one filled level for every 20 anions, which in oxides usually puts it 0.2 to 0.7 eV under the highest, and with nitrogen can put it further. Its conduction edge passes over up to as many empty levels that are spread over fewer than ten atoms.", "run_times": ["r²SCAN and HSE06 on the channel's crystal (4 atoms): 11 s on 16 vCPUs (Intel Xeon).", "melt, quench and vibrations of the glass with PET-MAD, 6 runs (112 atoms): 2,803 to 3,543 s each on 4 vCPUs (AMD EPYC).", "r²SCAN relaxation of the glass in the DFT code, 6 runs (112 atoms): 217 to 678 s each on 16 vCPUs (AMD EPYC).", "levels of the glass in the DFT code, once with HSE06 and twice with dielectric-dependent PBE0, 6 runs (112 atoms): 293 to 518 s each on 16 vCPUs (AMD EPYC, Intel Xeon).", "melt and quench of the insulator on the channel with PET-MAD, 10 runs (289 atoms): 969 to 1,765 s each on 16 vCPUs (AMD EPYC, Intel Xeon).", "r²SCAN relaxation of the stack in the DFT code, 10 runs (379 atoms): 657 to 1,881 s each on 16 vCPUs (Intel Xeon)."]}